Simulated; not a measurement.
{"formula": "Ba2Ca(BO3)2", "space_group": "C2/m", "property": "Seebeck coefficient against doping and temperature", "of": {"carriers": "electrons"}, "method": {"name": "Boltzmann equation at a constant relaxation time, on r²SCAN's bands with spin–orbit coupling", "program": "The DFT code and BoltzTraP2 26.3.1"}, "notes": ["BoltzTraP2 interpolated the bands from 207 k-points that symmetry leaves distinct, and misses further points near the edges by about 1 meV.", "Each mass is that of one parabolic band with as many electrons and the same conductivity or Seebeck coefficient.", "The values without an axis are for grains of all orientations side by side. In so low a symmetry the axes are the conductivity's principal ones, which are found anew at each doping and temperature.", "While one sign of carrier conducts, the coefficient depends on how the relaxation time changes with energy, and not on its length. The second set of values has scattering in proportion to the density of states, which in doped crystals missed measurements by more, nearly always falling short, and sometimes had the wrong sign.", "The highest power factor is sought among the dopings of 10¹⁷ to 10²¹ per cm³ that give the coefficient the carriers' own sign, and leave the Fermi level within 0.5 eV of the gap.", "Doping only moves the Fermi level in the static crystal's bands, which is crude at 10²¹ per cm³. Phonon drag and polarons are left out, and whether the crystal can be so doped or so heated isn't calculated.", "The remaining notes are on the crystal's structure and ground state.", "The gap in r²SCAN is typically 20 to 30% too narrow, by our tests."], "caution": "Some of these results are doubtful; see the notes after them.", "structure": {"cell": {"a": 9.674, "b": 5.446, "c": 6.64, "beta": 119.52}, "sites": [["Ba", "4i", 0.2115, 0, 0.6843], ["Ca", "2a", 0, 0, 0], ["B", "4i", 0.4371, 0, 0.2449], ["O", "4i", 0.2771, 0, 0.1763], ["O", "8j", 0.0176, 0.2805, 0.2733]], "relaxed_in": "r²SCAN", "starting_structure": "a measured one from the Crystallography Open Database"}, "values": {"net_doping_per_cm3": [1e+18, 1e+19, 1e+20, 1e+21], "seebeck_coefficient_microvolt_per_K": {"300 K": [-475, -280, -111, -28], "600 K": [-566, -369, -183, -56], "900 K": [-621, -423, -232, -82]}, "seebeck_coefficient_with_scattering_by_density_of_states_microvolt_per_K": {"300 K": [-423, -231, -76, -10], "600 K": [-514, -317, -136, -22], "900 K": [-565, -368, -179, -34]}, "seebeck_coefficient_by_axis_microvolt_per_K": {"best conducting": {"300 K": [-473, -278, -109, -26], "600 K": [-563, -366, -179, -52], "900 K": [-616, -418, -227, -78]}, "second": {"300 K": [-476, -281, -112, -30], "600 K": [-569, -372, -186, -60], "900 K": [-626, -428, -237, -86]}, "third": {"300 K": [-477, -282, -113, -30], "600 K": [-570, -373, -187, -58], "900 K": [-626, -428, -236, -84]}}, "conductivity_over_relaxation_time_1e18_per_ohm_m_s": {"300 K": [0.034, 0.34, 3.2, 26], "600 K": [0.032, 0.32, 3.1, 25], "900 K": [0.03, 0.3, 2.9, 24]}, "conductivity_over_relaxation_time_by_axis_1e18_per_ohm_m_s": {"best conducting": {"300 K": [0.053, 0.52, 5.0, 36], "600 K": [0.049, 0.49, 4.7, 36], "900 K": [0.045, 0.45, 4.4, 34]}, "second": {"300 K": [0.028, 0.28, 2.7, 23], "600 K": [0.026, 0.26, 2.6, 23], "900 K": [0.025, 0.25, 2.5, 22]}, "third": {"300 K": [0.021, 0.21, 2.1, 18], "600 K": [0.021, 0.2, 2.0, 18], "900 K": [0.02, 0.2, 1.9, 17]}}, "fermi_level_above_the_conduction_band_bottom_eV": {"300 K": [-0.08, -0.01, 0.08, 0.37], "600 K": [-0.21, -0.09, 0.05, 0.36], "900 K": [-0.37, -0.19, 0.01, 0.34]}, "conductivity_mass_in_electron_masses": {"300 K": [0.83, 0.84, 0.87, 1.1], "600 K": [0.88, 0.88, 0.91, 1.1], "900 K": [0.94, 0.94, 0.96, 1.2]}, "seebeck_mass_in_electron_masses": {"300 K": [0.86, 0.87, 0.88, 0.94], "600 K": [0.88, 0.88, 0.89, 0.94], "900 K": [0.89, 0.9, 0.9, 0.95]}, "highest_power_factor_over_relaxation_time_1e10_W_per_m_K2_s": {"300 K": 4.0, "600 K": 11, "900 K": 19}, "doping_at_that_power_factor_per_cm3": {"300 K": 7e+19, "600 K": 2e+20, "900 K": 3e+20}, "seebeck_coefficient_at_that_power_factor_microvolt_per_K": {"300 K": -137, "600 K": -137, "900 K": -142}, "gap_of_these_bands_eV": 4.82}, "ground_state": {"method": "r²SCAN", "program": "dft", "energy_above_hull_meV_per_atom": 0, "magnetic_order": "none"}, "notes_on_the_results": {"notes": ["The bands have a gap of 4.82 eV, against a gap of 4.82 eV without spin–orbit coupling.", "Within 0.3 eV of their bottom, the conduction bands have minima at Γ (one valley)."], "on_the_method": {"known_error": "In our only tests with gaps over 1 eV in r²SCAN, on three oxides and TiCoSb, whose gaps reach 2.2 eV, it fell short of all 14 measured coefficients, typically by a third."}}, "run_times": {"this_property": ["r²SCAN+SOC single point with band energies, 3 runs (11 atoms, 60 k-points): from 6 s (bands at 12 k-points) to 21 s (bands at 138 k-points) on 16 vCPUs (AMD EPYC), summing to 41 s.", "BoltzTraP2, band interpolation and Boltzmann transport (11 atoms, 10 bands, 207 irreducible k-points): 7 s on 4 vCPUs (AMD EPYC).", "BoltzTraP2, band interpolation and search for valleys (11 atoms, 10 bands, 207 irreducible k-points): 3 s on 4 vCPUs (AMD EPYC).", "Together these used 12 vCPU-minutes."]}}